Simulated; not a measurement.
{"formula": "In6TeO12", "space_group": "R-3", "property": "point defect", "of": {"defect": "Te on In's site"}, "method": {"name": "HSE06 supercell at one k-point, with the atoms held where r²SCAN left them after a search in PBEsol, and corrected for its size", "program": "VASP 6.6.1, with our DFT code for the band gap and the permittivities, and pydefect 0.10.1 for the correction", "known_error": "This sort of defect wasn't checked systematically, but donors' levels deeper than 0.1 eV were 0.3 eV from measured ones on average, and anion vacancies' 0.5 eV."}, "notes": ["Charges from +3 to +1 were calculated, in a supercell of 76 atoms whose images lie 9.5 Å apart. There, at one mean-value k-point, away from Γ, VASP relaxed eleven defect structures with PBEsol, and then, with r²SCAN, the best at each charge that the defect held. A relaxation stops, often at its first step in the second functional, once it is predicted to gain under 4 meV more in the first or 8 meV in the second, and that gain is counted. One that runs out of steps may have up to 50 meV left. The size correction (after Kumagai and Oba) uses a static permittivity of 14.0 to 15.0 by axis.", "VASP then ran HSE06 on three of the defect's structures and on the perfect cell, with the atoms held. Those are the states that were stable in r²SCAN or might become so, and the hybrid hasn't tested any other charge. The valence-band top is the perfect cell's highest level, moved by r²SCAN's step from its k-point to the true top, and the gap of 2.9 eV is HSE06's by our DFT code. These values leave out spin–orbit coupling, which hardly changes the ground state's gap.", "Only the nearest neighbours are listed, so longer bonds may be left out.", "The remaining notes are on the crystal's structure and ground state.", "The gap of an oxide of Zn, Cd, In or tetravalent Sn in r²SCAN is often half the real one."], "caution": "Some of these results are doubtful; see the notes after them.", "values": {"host_band_gap_eV": 2.87, "stable_charges": null, "transition_levels": [{"charges": "+3/+1", "above_valence_band_eV": 1.76, "below_conduction_band_eV": 1.11}, {"charges": "+1/0", "above_valence_band_eV": null, "below_conduction_band_eV": null}]}, "structure": {"cell": {"a": 9.479, "c": 9.016}, "sites": [["In", "18f", 0.0361, 0.2507, 0.6447], ["Te", "3a", 0, 0, 0], ["O", "18f", 0.0221, 0.2207, 0.3962], ["O", "18f", 0.0272, 0.1839, 0.8842]], "relaxed_in": "r²SCAN", "starting_structure": "a calculated one from the Materials Project"}, "ground_state": {"method": "r²SCAN", "program": "our DFT code", "energy_above_hull_meV_per_atom": 4, "magnetic_order": "none"}, "notes_on_the_results": {"notes": ["The study in r²SCAN has these doubts. No charge more negative than +1 was calculated. The defect may rearrange again to take more carriers, so which of those are stable isn't known. The hybrid ran only on its structures, so a level beside a charge of 0 isn't settled here either.", "As the Fermi level rises through the gap, the defect's charge seems to go from +3 to +1, then 0. (+3/+1) lies 1.76 eV above the valence-band top and 1.11 eV below the conduction-band bottom. It takes more than one electron at once (negative U), and there the charge +2 lies 0.12 eV higher. (+1/0) is shallow: no supercell had that charge, and a hydrogen-like model with a calculated band mass of 0.22 free-electron masses binds it by roughly 0.014 eV. No negative state was found to be stable in the gap.", "Counting from the valence-band top, the study from r²SCAN's energies, in the same gap, has (+3/+1) at 1.85 eV; (+1/0) shallow, about 0.014 eV from the conduction-band bottom by a hydrogen-like model. Not all of that study's levels are settled.", "At a charge of +3, it has 6 O at 1.89 to 2.08 Å, where In had 6 O at 2.08 to 2.30 Å. At a charge of +1, it has 5 O at 2.03 to 2.18 Å, where In had 6 O at 2.08 to 2.30 Å (of which 1 O is now 2.50 Å away).", "No run was made at a charge of 0, so a deeper state there isn't ruled out. No run was made at a negative charge, since the search stops where PBEsol shows no level of the defect's own for more electrons, so such a state isn't ruled out. No search was made for a distortion that traps its electron on the host's atoms, and one so light is taken to stay free.", "HSE06 often makes so wide a gap too narrow, by a few tenths of an eV or, in the widest, by over 2 eV, so levels may lie further from one edge or both than is given, and one just inside the true gap may be missed."]}, "run_times": {"this_property": ["Our DFT code, HSE06 single point with band energies (19 atoms, 54 k-points, bands at 2 k-points): 71 s on 16 vCPUs (AMD EPYC).", "Our DFT code, r²SCAN single point with band energies (19 atoms, 100 k-points, bands at 4 k-points): 13 s on 4 vCPUs (AMD EPYC).", "Our DFT code, r²SCAN DFPT Γ-point phonons, permittivity and Born charges with their ground state (19 atoms, 81 k-points, further k-points of its own for the field's response): 58 s on 16 vCPUs (AMD EPYC).", "pydefect, finite-size charge corrections, 17 runs: 2 to 3 s each on 4 vCPUs (AMD EPYC), summing to 45 s.", "Its runs, timed or not, include those on the perfect crystal, and the semilocal search for the defect's structures."]}}